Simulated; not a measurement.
{"series": "2 H, at the vacancy that O101 leaves in a stack of amorphous Al₂O₃ on amorphous InGa₃Zn₂O₈, and in stacks made from the same glass, by the channel's share of In among In and Ga", "what_changes": "the channel's share of In among In and Ga, and with it the glass's own bonds and built-in field, as it rearranged when its cations were replaced. So a change between members is partly an accident of this small cell, and needn't have the sign of the mean over a film", "about": "These values are gathered from the members' own records, and the series may have further members that aren't given here. A pair of members is compared in the methods that have both. The methods disagree on it if two put it in opposite orders, each by more than any stated margin, and it's otherwise too close to tell if one is within that margin. Signs are counted likewise. A percentage is null where the mean size is within the margin. Agreement between methods doesn't show that they're right.", "quantities": [{"quantity": "the binding energy against the free atoms or radicals, in eV, with the Fermi level at mid-gap in the material that each member names"}, {"quantity": "the energy that passivation takes up, in eV, with atoms exchanged with their elements and the Fermi level at mid-gap in the material that each member names"}, {"quantity": "the level +4/+2 with the passivant, in eV over the valence edge of the material that each member names", "methods_and_checks": [{"for": ["25%: a vacancy of O, with amorphous InGa₃Zn₂O₈"], "about": "Plane-wave PAW DFT, with waves that fade out about a cutoff of 510 eV and end at 561, the one k-point (¼, ¼, ¼) and 0.01 eV of Gaussian smearing. The meta-GGA r²SCAN and the screened hybrid HSE06 each relaxed all the atoms, at a fixed lattice. The learned potential PET-MAD proposed the forms. Each defect is in its lowest held charge, and a group such as OH is whole unless a note says otherwise. A layer's band edges are calculated apart, in the same functional on a k-mesh, and lined up by the potential at its inner atoms. They are the bulk material's, and lack a thin layer's confinement, though a monolayer's are those of the lone sheet. A crystal's have r²SCAN's shift from spin–orbit coupling, which nothing else has, and a glass's lie in the tails of its bands. Against 10 measured activation energies of H₂'s reaction with dangling bonds and of the H's loss, with zero-point terms, HSE06 was 0.35 eV off on average (16% of their size). That missed our marks, but beat predicting no change between like cases. The others' mean misses were: HISS 0.36 eV (17%), r²SCAN 0.39 eV (18%). At the Si and Ge of a channel, its barriers counted from H₂ in the gas were on average 0.33 eV too low (21%), and its energies to free an H atom 0.48 eV too high (18%). Some of the measured barriers count from H₂ dissolved in the oxide, which could move that first error by 0.1 eV (6%) either way. Those are all in Si, SiGe, SiC or SiO₂, and no other material's, passivant's or step's energy was checked. r²SCAN's anharmonic X–H stretches were on average 2.6% from 12 measured ones, some of them on free surfaces. That failed our check, as it did no better between like cases than predicting no change. Against 10 measured levels of dangling bonds at Si and SiC under SiO₂, HSE06 was 0.58 eV off on average (28% of the gap). That failed our check, as it did no better between like cases than predicting no change. On Si its +1/0 levels were on average 0.31 eV too low (28%), and its 0/−1 levels 0.13 eV too high (12%). On SiC those of a C adatom over a second-layer C, which may not be the measured centre, were 2.01 eV too high (62%). Against 46 measured levels of main-group defects in bulk crystals, placed in the middle of such stacks' channels, HSE06 gave a value for 43, and was 0.13 eV off on average (7% of the gap). That missed our marks, but beat predicting no change between like cases. Against 24 measured levels of transition metals placed likewise, HSE06 was 0.18 eV off on average (13% of the gap). That passed our check. Against 9 measured levels in insulators, which are less surely assigned, HSE06 gave a value for 7, and was 0.54 eV off on average (8% of the insulator's calculated gap), mostly too low. That missed our marks, but beat predicting no change between like cases. Against 36 measured valence offsets at insulators, HSE06 was 0.73 eV off on average (36% of their size), mostly too low. That missed our marks, but beat predicting no change between like cases. HSE06's isotropic hyperfine couplings were a median of 22% from 9 measured ones. That missed our marks, but beat predicting no change between like cases."}, {"for": ["50%: a vacancy of O, with amorphous InGaZnO₄"], "about": "Plane-wave PAW DFT, with waves that fade out about a cutoff of 510 eV and end at 561, the one k-point (¼, ¼, ¼) and 0.01 eV of Gaussian smearing. The meta-GGA r²SCAN and the screened hybrid HSE06 each relaxed all the atoms, at a fixed lattice. The learned potential PET-MAD proposed the forms. Each defect is in its lowest held charge, and a group such as OH is whole unless a note says otherwise. A layer's band edges are calculated apart, in the same functional on a k-mesh, and lined up by the potential at its inner atoms. They are the bulk material's, and lack a thin layer's confinement, though a monolayer's are those of the lone sheet. A crystal's have r²SCAN's shift from spin–orbit coupling, which nothing else has, and a glass's lie in the tails of its bands. Against 10 measured activation energies of H₂'s reaction with dangling bonds and of the H's loss, with zero-point terms, HSE06 was 0.35 eV off on average (16% of their size). That missed our marks, but beat predicting no change between like cases. The others' mean misses were: HISS 0.36 eV (17%), r²SCAN 0.39 eV (18%). At the Si and Ge of a channel, its barriers counted from H₂ in the gas were on average 0.33 eV too low (21%), and its energies to free an H atom 0.48 eV too high (18%). Some of the measured barriers count from H₂ dissolved in the oxide, which could move that first error by 0.1 eV (6%) either way. Those are all in Si, SiGe, SiC or SiO₂, and no other material's, passivant's or step's energy was checked. r²SCAN's anharmonic X–H stretches were on average 2.6% from 12 measured ones, some of them on free surfaces. That failed our check, as it did no better between like cases than predicting no change. Against 10 measured levels of dangling bonds at Si and SiC under SiO₂, HSE06 was 0.58 eV off on average (28% of the gap). That failed our check, as it did no better between like cases than predicting no change. On Si its +1/0 levels were on average 0.31 eV too low (28%), and its 0/−1 levels 0.13 eV too high (12%). On SiC those of a C adatom over a second-layer C, which may not be the measured centre, were 2.01 eV too high (62%). Against 46 measured levels of main-group defects in bulk crystals, placed in the middle of such stacks' channels, HSE06 gave a value for 43, and was 0.13 eV off on average (7% of the gap). That missed our marks, but beat predicting no change between like cases. Against 24 measured levels of transition metals placed likewise, HSE06 was 0.18 eV off on average (13% of the gap). That passed our check. Against 9 measured levels in insulators, which are less surely assigned, HSE06 gave a value for 7, and was 0.54 eV off on average (8% of the insulator's calculated gap), mostly too low. That missed our marks, but beat predicting no change between like cases. Against 36 measured valence offsets at insulators, HSE06 was 0.73 eV off on average (36% of their size), mostly too low. That missed our marks, but beat predicting no change between like cases. HSE06's isotropic hyperfine couplings were a median of 22% from 9 measured ones. That missed our marks, but beat predicting no change between like cases. For amorphous Al₂O₃ on amorphous InGaZnO₄, the HSE06 barrier for holes from amorphous InGaZnO₄ into amorphous Al₂O₃, as a mean over its interfaces, is 1.21 eV (127%) under one laboratory's measurement, and has the opposite sign, so which side's band edge is the higher is probably wrong here."}], "members": [{"member": "25%: a vacancy of O, with amorphous InGa₃Zn₂O₈", "note": "In HSE06's charge +4 the passivant has left the vacancy's neighbours, and bonds only to O216 and O199. That charge's energies and levels are those of the open vacancy with the passivant beside it. Bare: In r²SCAN charge +2 lies 0.56 eV lower, by its relaxation alone, once the defect has moved to a site nearby, which isn't counted here. Bare: In HSE06 these atoms have left their sites in the clean stack, by up to 1.6 Å: in charge +2, Ga11 and Al164; in charge +1, Al164. The energies and levels of such a charge include that rearrangement. With the passivant: In HSE06 these atoms have left their sites in the clean stack, by up to 1.7 Å: in charge +4, Ga11 and Al164; in charge +2, +1 and 0, Al164. The energies and levels of such a charge include that rearrangement."}, {"member": "50%: a vacancy of O, with amorphous InGaZnO₄", "note": "In HSE06's charge +4 the passivant has left the vacancy's neighbours, and bonds only to O70 and O246. That charge's energies and levels are those of the open vacancy with the passivant beside it. In HSE06's charge +3 the passivant has left the vacancy's neighbours, and bonds only to O70 and O246. That charge's energies and levels are those of the open vacancy with the passivant beside it. In HSE06's charge +2 the passivant has left the vacancy's neighbours, and bonds only to O70 and O193. That charge's energies and levels are those of the open vacancy with the passivant beside it. Bare: In HSE06 charge +2 lies 0.25 eV lower, by its relaxation alone, once the defect has moved to a site nearby, which isn't counted here. Bare: In HSE06 these atoms have left their sites in the clean stack, by up to 1.8 Å: in charge +2, +1 and 0, Al178. The energies and levels of such a charge include that rearrangement. Bare: In charge +2 the atoms ended in different forms in HSE06 and r²SCAN, so part of their difference is one of structure. Bare: In HSE06's charge +2, +1 and 0 the stack has rebonded well beyond the defect, and an atom over 5 Å away has moved by over 1 Å. Its energy and levels include that rearrangement. With the passivant: In HSE06 these atoms have left their sites in the clean stack, by up to 1.9 Å: in charge +4, Ga14 and Al178; in charge +3 and +2, Al178 and O246. The energies and levels of such a charge include that rearrangement. With the passivant: In charge +2 the atoms ended in different forms in HSE06 and r²SCAN, so part of their difference is one of structure. With the passivant: In HSE06's charge +4, +3 and +2 the stack has rebonded well beyond the defect, and an atom over 5 Å away has moved by over 1 Å. Its energy and levels include that rearrangement. ", "HSE06": 2.53, "HISS": 3.05, "TASK": 1.82, "r²SCAN": 1.65}]}, {"quantity": "the level +2/0 with the passivant, in eV over the valence edge of the material that each member names", "methods_and_checks": [{"for": ["25%: a vacancy of O, with amorphous InGa₃Zn₂O₈"], "about": "Plane-wave PAW DFT, with waves that fade out about a cutoff of 510 eV and end at 561, the one k-point (¼, ¼, ¼) and 0.01 eV of Gaussian smearing. The meta-GGA r²SCAN and the screened hybrid HSE06 each relaxed all the atoms, at a fixed lattice. The learned potential PET-MAD proposed the forms. Each defect is in its lowest held charge, and a group such as OH is whole unless a note says otherwise. A layer's band edges are calculated apart, in the same functional on a k-mesh, and lined up by the potential at its inner atoms. They are the bulk material's, and lack a thin layer's confinement, though a monolayer's are those of the lone sheet. A crystal's have r²SCAN's shift from spin–orbit coupling, which nothing else has, and a glass's lie in the tails of its bands. Against 10 measured activation energies of H₂'s reaction with dangling bonds and of the H's loss, with zero-point terms, HSE06 was 0.35 eV off on average (16% of their size). That missed our marks, but beat predicting no change between like cases. The others' mean misses were: HISS 0.36 eV (17%), r²SCAN 0.39 eV (18%). At the Si and Ge of a channel, its barriers counted from H₂ in the gas were on average 0.33 eV too low (21%), and its energies to free an H atom 0.48 eV too high (18%). Some of the measured barriers count from H₂ dissolved in the oxide, which could move that first error by 0.1 eV (6%) either way. Those are all in Si, SiGe, SiC or SiO₂, and no other material's, passivant's or step's energy was checked. r²SCAN's anharmonic X–H stretches were on average 2.6% from 12 measured ones, some of them on free surfaces. That failed our check, as it did no better between like cases than predicting no change. Against 10 measured levels of dangling bonds at Si and SiC under SiO₂, HSE06 was 0.58 eV off on average (28% of the gap). That failed our check, as it did no better between like cases than predicting no change. On Si its +1/0 levels were on average 0.31 eV too low (28%), and its 0/−1 levels 0.13 eV too high (12%). On SiC those of a C adatom over a second-layer C, which may not be the measured centre, were 2.01 eV too high (62%). Against 46 measured levels of main-group defects in bulk crystals, placed in the middle of such stacks' channels, HSE06 gave a value for 43, and was 0.13 eV off on average (7% of the gap). That missed our marks, but beat predicting no change between like cases. Against 24 measured levels of transition metals placed likewise, HSE06 was 0.18 eV off on average (13% of the gap). That passed our check. Against 9 measured levels in insulators, which are less surely assigned, HSE06 gave a value for 7, and was 0.54 eV off on average (8% of the insulator's calculated gap), mostly too low. That missed our marks, but beat predicting no change between like cases. Against 36 measured valence offsets at insulators, HSE06 was 0.73 eV off on average (36% of their size), mostly too low. That missed our marks, but beat predicting no change between like cases. HSE06's isotropic hyperfine couplings were a median of 22% from 9 measured ones. That missed our marks, but beat predicting no change between like cases."}, {"for": ["50%: a vacancy of O, with amorphous InGaZnO₄"], "about": "Plane-wave PAW DFT, with waves that fade out about a cutoff of 510 eV and end at 561, the one k-point (¼, ¼, ¼) and 0.01 eV of Gaussian smearing. The meta-GGA r²SCAN and the screened hybrid HSE06 each relaxed all the atoms, at a fixed lattice. The learned potential PET-MAD proposed the forms. Each defect is in its lowest held charge, and a group such as OH is whole unless a note says otherwise. A layer's band edges are calculated apart, in the same functional on a k-mesh, and lined up by the potential at its inner atoms. They are the bulk material's, and lack a thin layer's confinement, though a monolayer's are those of the lone sheet. A crystal's have r²SCAN's shift from spin–orbit coupling, which nothing else has, and a glass's lie in the tails of its bands. Against 10 measured activation energies of H₂'s reaction with dangling bonds and of the H's loss, with zero-point terms, HSE06 was 0.35 eV off on average (16% of their size). That missed our marks, but beat predicting no change between like cases. The others' mean misses were: HISS 0.36 eV (17%), r²SCAN 0.39 eV (18%). At the Si and Ge of a channel, its barriers counted from H₂ in the gas were on average 0.33 eV too low (21%), and its energies to free an H atom 0.48 eV too high (18%). Some of the measured barriers count from H₂ dissolved in the oxide, which could move that first error by 0.1 eV (6%) either way. Those are all in Si, SiGe, SiC or SiO₂, and no other material's, passivant's or step's energy was checked. r²SCAN's anharmonic X–H stretches were on average 2.6% from 12 measured ones, some of them on free surfaces. That failed our check, as it did no better between like cases than predicting no change. Against 10 measured levels of dangling bonds at Si and SiC under SiO₂, HSE06 was 0.58 eV off on average (28% of the gap). That failed our check, as it did no better between like cases than predicting no change. On Si its +1/0 levels were on average 0.31 eV too low (28%), and its 0/−1 levels 0.13 eV too high (12%). On SiC those of a C adatom over a second-layer C, which may not be the measured centre, were 2.01 eV too high (62%). Against 46 measured levels of main-group defects in bulk crystals, placed in the middle of such stacks' channels, HSE06 gave a value for 43, and was 0.13 eV off on average (7% of the gap). That missed our marks, but beat predicting no change between like cases. Against 24 measured levels of transition metals placed likewise, HSE06 was 0.18 eV off on average (13% of the gap). That passed our check. Against 9 measured levels in insulators, which are less surely assigned, HSE06 gave a value for 7, and was 0.54 eV off on average (8% of the insulator's calculated gap), mostly too low. That missed our marks, but beat predicting no change between like cases. Against 36 measured valence offsets at insulators, HSE06 was 0.73 eV off on average (36% of their size), mostly too low. That missed our marks, but beat predicting no change between like cases. HSE06's isotropic hyperfine couplings were a median of 22% from 9 measured ones. That missed our marks, but beat predicting no change between like cases. For amorphous Al₂O₃ on amorphous InGaZnO₄, the HSE06 barrier for holes from amorphous InGaZnO₄ into amorphous Al₂O₃, as a mean over its interfaces, is 1.21 eV (127%) under one laboratory's measurement, and has the opposite sign, so which side's band edge is the higher is probably wrong here."}], "members": [{"member": "25%: a vacancy of O, with amorphous InGa₃Zn₂O₈", "note": "In HSE06's charge +4 the passivant has left the vacancy's neighbours, and bonds only to O216 and O199. That charge's energies and levels are those of the open vacancy with the passivant beside it. Bare: In r²SCAN charge +2 lies 0.56 eV lower, by its relaxation alone, once the defect has moved to a site nearby, which isn't counted here. Bare: In HSE06 these atoms have left their sites in the clean stack, by up to 1.6 Å: in charge +2, Ga11 and Al164; in charge +1, Al164. The energies and levels of such a charge include that rearrangement. With the passivant: In HSE06 these atoms have left their sites in the clean stack, by up to 1.7 Å: in charge +4, Ga11 and Al164; in charge +2, +1 and 0, Al164. The energies and levels of such a charge include that rearrangement.", "HSE06": 3.68, "HISS": 4.26, "TASK": 2.96, "r²SCAN": 2.74}, {"member": "50%: a vacancy of O, with amorphous InGaZnO₄", "note": "In HSE06's charge +4 the passivant has left the vacancy's neighbours, and bonds only to O70 and O246. That charge's energies and levels are those of the open vacancy with the passivant beside it. In HSE06's charge +3 the passivant has left the vacancy's neighbours, and bonds only to O70 and O246. That charge's energies and levels are those of the open vacancy with the passivant beside it. In HSE06's charge +2 the passivant has left the vacancy's neighbours, and bonds only to O70 and O193. That charge's energies and levels are those of the open vacancy with the passivant beside it. Bare: In HSE06 charge +2 lies 0.25 eV lower, by its relaxation alone, once the defect has moved to a site nearby, which isn't counted here. Bare: In HSE06 these atoms have left their sites in the clean stack, by up to 1.8 Å: in charge +2, +1 and 0, Al178. The energies and levels of such a charge include that rearrangement. Bare: In charge +2 the atoms ended in different forms in HSE06 and r²SCAN, so part of their difference is one of structure. Bare: In HSE06's charge +2, +1 and 0 the stack has rebonded well beyond the defect, and an atom over 5 Å away has moved by over 1 Å. Its energy and levels include that rearrangement. With the passivant: In HSE06 these atoms have left their sites in the clean stack, by up to 1.9 Å: in charge +4, Ga14 and Al178; in charge +3 and +2, Al178 and O246. The energies and levels of such a charge include that rearrangement. With the passivant: In charge +2 the atoms ended in different forms in HSE06 and r²SCAN, so part of their difference is one of structure. With the passivant: In HSE06's charge +4, +3 and +2 the stack has rebonded well beyond the defect, and an atom over 5 Å away has moved by over 1 Å. Its energy and levels include that rearrangement. ", "HSE06": 3.89, "HISS": 4.33, "TASK": 3.18, "r²SCAN": 2.97}], "agreement": {"margin": 0.05, "HISS against HSE06": {"on_each_member's_sign": {"agree": 2, "disagree": 0}, "on_each_pair's_order": {"agree": 1, "disagree": 0}, "mean_difference": 0.51, "mean_absolute_difference_as_percent_of_the_mean_size": 13.5, "mean_absolute_difference_in_changes_between_members_as_percent_of_their_mean_size": 66.7}, "TASK against HSE06": {"on_each_member's_sign": {"agree": 2, "disagree": 0}, "on_each_pair's_order": {"agree": 1, "disagree": 0}, "mean_difference": -0.715, "mean_absolute_difference_as_percent_of_the_mean_size": 18.9, "mean_absolute_difference_in_changes_between_members_as_percent_of_their_mean_size": 4.8}, "r²SCAN against HSE06": {"on_each_member's_sign": {"agree": 2, "disagree": 0}, "on_each_pair's_order": {"agree": 1, "disagree": 0}, "mean_difference": -0.93, "mean_absolute_difference_as_percent_of_the_mean_size": 24.6, "mean_absolute_difference_in_changes_between_members_as_percent_of_their_mean_size": 9.5}}}]}